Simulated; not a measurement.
{"formula": "Sc3Au2In2", "space_group": "Cmmm", "property": "a calculation that gave no result", "of": {"calculation": "magnetocrystalline anisotropy", "settings": {"functional": "r2SCAN", "self-consistent": false}}, "method": {"name": "magnetocrystalline anisotropy, for the crystal as relaxed in r²SCAN", "program": "dft"}, "notes": ["The remaining notes are on the crystal's structure and ground state.", "r²SCAN can give a metal moments that are too large, or that the real one lacks, and can choose the wrong order."], "structure": {"cell": {"a": 4.314, "b": 21.087, "c": 3.228}, "sites": [["Sc", "2a", 0, 0, 0], ["Sc", "4i", 0, 0.162, 0], ["Au", "4j", 0, 0.2898, 0.5], ["In", "4j", 0, 0.4229, 0.5]], "relaxed_in": "r²SCAN", "starting_structure": "a calculated one from the Alexandria database"}, "ground_state": {"method": "r²SCAN", "program": "dft", "energy_above_hull_meV_per_atom": 87, "magnetic_order": "antiferromagnetic"}, "notes_on_the_results": {"notes": ["The anisotropy is not settled, since the spins' response to spin–orbit coupling could not be solved."]}, "run_times": {"this_calculation": ["r²SCAN single point with force-theorem magnetic anisotropy, stopped by an error (14 atoms, 144 k-points, spin-polarised): 73 s on 16 vCPUs (AMD EPYC)."]}}